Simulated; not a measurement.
{"formula": "Ta2MnCoIr2Zn2", "space_group": "P-4m2", "property": "Mössbauer parameters", "of": {"nucleus": "193Ir"}, "method": {"name": "r²SCAN", "program": "dft", "known_error": "These runs use the DFT code's usual PAW data, as the ground state did."}, "notes": ["The hyperfine field rests on the calculated magnetic order, leaves out its orbital and dipolar parts, which can be as large, and isn't given as a value. It has hardly been tested at this nucleus, and may be several times off.", "Spin–orbit coupling is left out, which can move the gradients at and beside Ta and Ir. In our tests it moved some heavy elements' by next to nothing, and Bi's in Bi₂Se₃ by over half.", "The gradients are those of the magnetic state, whose order, uneven filling of the orbitals or slight distortion can give a site a gradient or an asymmetry that the structure's symmetry forbids.", "The remaining notes are on the crystal's structure and ground state.", "r²SCAN puts the magnetic metals Cr, Fe and Co too low in energy beside many of their compounds, so one that has been made can seem unstable, most of all where that element is among its competing phases.", "r²SCAN can give a metal moments that are too large, or that the real one lacks, and can choose the wrong order."], "caution": "Some of these results are doubtful; see the notes after them.", "structure": {"cell": {"a": 4.326, "c": 6.177}, "sites": [["Ta", "2g", 0, 0.5, 0.2577], ["Mn", "1a", 0, 0, 0], ["Co", "1c", 0.5, 0.5, 0.5], ["Ir", "1b", 0.5, 0.5, 0], ["Ir", "1d", 0, 0, 0.5], ["Zn", "2g", 0, 0.5, 0.7458]], "relaxed_in": "r²SCAN", "starting_structure": "a calculated one from the Open Quantum Materials Database"}, "values": {"sites": {"Ir1": {"isomer_shift_mm_per_s": 0.93, "quadrupole_splitting_mm_per_s": -0.3, "Vzz_1e21_V_per_m2": -1.96, "asymmetry": 0, "Vzz_axis": "along c", "contact_hyperfine_field_T": null}, "Ir2": {"isomer_shift_mm_per_s": 1.24, "quadrupole_splitting_mm_per_s": 0.48, "Vzz_1e21_V_per_m2": 3.1, "asymmetry": 0, "Vzz_axis": "along c", "contact_hyperfine_field_T": null}}, "mean_isomer_shift_mm_per_s": 1.09}, "ground_state": {"method": "r²SCAN", "program": "dft", "energy_above_hull_meV_per_atom": 27, "magnetic_order": "ferrimagnetic"}, "notes_on_the_results": {"notes": ["The parameters are for atoms at rest. Velocities are for the γ ray of 73 keV. The splitting has the sign of eQVzz, for the ground level's tabulated quadrupole moment Q of +751 mb (Stone, IAEA, INDC(NDS)-0833, 2021). A site's number counts its element's sites in the structure's order.", "At Ir1, a coarser mesh of k-points changes the quadrupole splitting by 0.02 mm/s.", "At Ir1 the calculation gives a contact hyperfine field of −2.9 T, counted as positive along the crystal's net spin moment.", "At Ir2 the calculation gives a contact hyperfine field of −20.1 T, counted as positive along the crystal's net spin moment.", "By Löwdin's projections in the DFT code, Ir1's d orbitals hold 8.10 electrons, and dxy + dx²−y² − (dxz + dyz)/2 − dz² is +0.01, with z along the axis of Vzz; Ir2's d orbitals hold 8.06 electrons, and dxy + dx²−y² − (dxz + dyz)/2 − dz² is 0.00, with z along the axis of Vzz. These counts move charge from anions to cations, so they compare only between sites with like neighbours, and to about 0.03 electron. A positive imbalance makes Vzz more positive, but uneven p orbitals, which aren't counted, often outweigh it.", "The isomer shift is against Ir metal, from the density at the nucleus by a straight line that is fitted to the measured shifts of 7 sites. So few sites make the known error itself unsure, and five of them are complex ions, which we calculated in salts of our own choice."]}, "run_times": {"this_property": ["r²SCAN single point with electric field gradients (8 atoms, 3,528 k-points, spin-polarised): 70 s on 16 vCPUs (Intel Xeon).", "r²SCAN single point with electric field gradients on a coarser k-mesh as a check (8 atoms, 1,694 k-points, spin-polarised): 5.3 min on 4 vCPUs (Intel Xeon).", "r²SCAN single point (8 atoms, 768 k-points, spin-polarised): 1.9 min on 4 vCPUs (AMD EPYC).", "Together these used 47 vCPU-minutes."]}}